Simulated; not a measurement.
{"step": "PtCl(CO)* → PtCl* + CO*", "face": "PtSi(011)", "about": "Part of a network of reactions for the thermal atomic layer deposition of PtSi on itself. The slab was cut from the crystal at rev-vdW-DF2's lattice (a = 5.657, b = 3.626, c = 5.967 Å), and is 8.2 Å thick, with its lowest 50% of atoms held and Si outermost. In rev-vdW-DF2 it had the lowest surface energy of 37 endings of 9 low-index faces that aren't polar, each in its smallest cell, at chemical potentials midway between those of the film's equilibria with its two neighbouring solids. In rev-vdW-DF2's tests of this slab with Cl, CO and an adatom, a finer k-mesh than the energies' moved an energy of adsorption by up to 0.02 eV (1.4%), and more held layers by 0.11 eV (9.7%), where the percentages are of those energies' mean size.", "method": "Plane-wave PAW DFT in our DFT code. rev-vdW-DF2 made the structures and vibrations, from starts that learned potentials proposed, and r²SCAN+rVV10, optB88-vdW and RPBE are single points on those structures. optB88-vdW is close kin to rev-vdW-DF2, so their agreement shows little, and RPBE has no dispersion, so it binds large fragments too weakly. A star marks what is adsorbed. Each fragment is alone in its cell on a clean face, where a film that grows is crowded and rough. Energies are electronic, with no zero-point energy unless they say so. The slab is Pt48Si48, with its lowest 48 atoms held, in a cell of 1.58 nm² by 25 Å, with a dipole correction. Its k-mesh is 2×2 shifted for structures and 2×2 shifted for energies, which are extrapolated from a Gaussian smearing of 0.2 eV. Each energy had a search for lower electronic states. rev-vdW-DF2's also tested for a magnet, and the other methods have spin only where it found one. Wavenumbers are with the slab held still, so by the reduced mass the stretch of a bond to one of its atoms is too low, by up to about half where that atom is much the lighter. Reactants and products are each at their lowest found, and apart, from runs that aren't among those timed here. Atoms count as bonded within 1.22 times the sum of their covalent radii plus 0.1 Å, and hollows of different stacking aren't told apart.", "search": "The learned potential PET-MAD began 18 scans and 40 guesses with the bonds half made, and refined the lowest, which it also tried at 24 other places. Another learned potential climbed from 32 copies of the lowest tops. DFT tried 3 of the lowest paths, and a lower one may exist. Moves between sites and conformers are taken to be faster than the step. One calculator jumped between all these structures, which is the likely cause of any warning on its trajectory's energy.", "known_errors": ["Against 15 barriers of small molecules on Ru, Rh, Ir and NiAl, derived from measurements (three are those of functionals that match molecular beams, one of them RPBE), the mean absolute error was 0.41 eV (46% of the mean size) in rev-vdW-DF2, 0.50 (55%) in r²SCAN+rVV10, 0.35 (39%) in optB88-vdW and 0.16 (18%) in RPBE. On average rev-vdW-DF2 put the 7 from the gas 0.56 eV (77%) too low, the 5 splittings on the surface 0.29 eV (31%) too low and the 3 recombinations 0.28 eV (22%) too high. In rev-vdW-DF2, 29 differences between them of over 0.2 eV (0.87 on average) were 58% off, and 86% had the right sign. So rev-vdW-DF2 missed our pass mark (0.2 eV and 25%, with differences under 50% off and 85% right in sign). RPBE met it. Trends between faces are barely tested. No measured case had a halogen, a precursor or a large ligand, or was on Mo or a silicide.", "In all 26 whole reactions that were checked against tabulated enthalpies (of metal halides, carbonyls and RuO₄), all four methods put the way from the gaseous precursor to the film too far uphill, by a mean 1.6 to 1.9 eV a molecule (47% to 57% of the mean size). Their spread doesn't show this error, and how it's shared among the steps is unknown.", "A random 162 steps were searched again on PET-MAD alone, about three times as hard and from another seed. In rev-vdW-DF2 its top was over 0.1 eV lower (about 14% of a typical barrier) in 24, and that much higher in 11. Only 10 of the lower ones were converged saddles that lead to the products, and those were at most 0.5 eV lower.", "As a test of the program alone, VASP made r²SCAN+rVV10 single points on the same structures for 1099 steps of smaller fragments without spin. Its barriers differed from our DFT code's by a mean 0.004 eV (0.6% of their mean size), and by at most 0.03."], "outcome": "The top is a saddle that was converged on DFT's forces, with a negative curvature along its mode. DFT relaxations from its two sides gave the structures before and after it. Those could stop at 0.05 eV/Å, so either may be a shelf and no true minimum.", "top_above_the_reactants_eV": {"rev-vdW-DF2": 1.34, "r²SCAN+rVV10": 1.48, "optB88-vdW": 1.3, "RPBE": 1.32, "range": "0.18 eV, 13% of their mean size (0.18 eV without RPBE)"}, "reaction_energy_eV": {"rev-vdW-DF2": 1.05, "r²SCAN+rVV10": 1.14, "optB88-vdW": 1.03, "RPBE": 0.95, "range": "0.19 eV, 18% of their mean size (0.11 eV without RPBE)", "signs": "agree"}, "rates": {"about": "By transition-state theory, at kT/h over the highest in free energy of the top and the two sides, with no tunnelling, diffusion or count of equivalent paths. Where two fragments meet, a constant is per site, and is to be multiplied by both coverages. The adsorbate's atoms vibrate harmonically on a rigid slab, with imaginary modes and those under 50 cm⁻¹ raised to that, which understates the entropy of what is loosely bound.", "°C": [200, 300, 400], "forward": {"rev-vdW-DF2_zero_point_change_to_the_top_eV": -0.03, "rev-vdW-DF2_prefactor_over_the_top_at_300_°C_per_s": "6.3e+12", "log10_rate_constant_per_s": {"rev-vdW-DF2": [-1.1, 1.3, 3.1], "r²SCAN+rVV10": [-2.6, 0.1, 2.0], "optB88-vdW": [-0.7, 1.6, 3.3], "RPBE": [-1.0, 1.4, 3.2], "range": [1.9, 1.5, 1.3], "range_without_RPBE": [1.9, 1.5, 1.3]}}, "backward": {"rev-vdW-DF2_zero_point_change_to_the_top_eV": -0.01, "rev-vdW-DF2_prefactor_over_the_top_at_300_°C_per_s": "1.7e+12", "log10_rate_constant_per_s": {"rev-vdW-DF2": [9.3, 9.8, 10.2], "r²SCAN+rVV10": [8.7, 9.3, 9.8], "optB88-vdW": [9.4, 9.9, 10.3], "RPBE": [8.3, 9.0, 9.5], "range": [1.1, 0.9, 0.8], "range_without_RPBE": [0.7, 0.6, 0.5]}}}, "in_rev-vdW-DF2": {"apart": {"PtCl(CO)*": "Pt to 2 Pt and 2 Si; Cl to 1 Si", "PtCl*": "Pt to 2 Pt and 2 Si", "CO*": "C to 1 Si"}, "along_the_path": {"before": {"eV_against_the_top_on_the_structures_mesh": -0.08, "parting_Pt1–C2_Å": 2.09, "bonded": "Pt to 2 Pt and 2 Si; C to 1 Si"}, "top": {"eV_against_the_top_on_the_structures_mesh": 0.0, "parting_Pt1–C2_Å": 2.6, "bonded": "Pt to 2 Pt and 2 Si; C to 1 Si"}, "after": {"eV_against_the_top_on_the_structures_mesh": -0.02, "parting_Pt1–C2_Å": 3.0, "bonded": "Pt to 2 Pt and 2 Si; C to 1 Si"}}, "at_the_top": {"bonds_to_the_slab_Å": {"Pt1–Si(s)": [2.28, 2.42], "Pt1–Pt(s)": [2.78, 3.01], "C2–Si(s)": [1.89]}, "own_bonds_Å": {"C2–O3": 1.15, "Pt1–Cl4": 2.26}, "bader_charge_e": -1.31, "bader_charges_e": {"Pt1": -0.48, "C2": 0.61, "O3": -1.03, "Cl4": -0.4}, "work_function_eV": {"clean": 5.07, "with_it": 5.56}, "d_band_centre_of_the_bonded_atoms_when_clean_eV": -3.4, "largest_move_of_a_slab_atom_Å": 0.1, "wavenumbers_cm-1": "53i 35 37 40 60 98 129 261 298 346 350 1954", "structure_Å": "Pt1 0.00 0.00 1.37; C2 2.42 0.91 1.65; O3 3.01 0.86 2.64; Cl4 -0.44 -0.10 3.58; Pt(s) -0.65 0.80 -1.22; Pt(s) 1.44 -1.22 -0.97; Si(s) -0.87 -1.55 -0.06; Si(s) 1.62 1.10 -0.06"}}, "run_times": ["a search for a fragment's poses with the learned potential PET-MAD (100 atoms): 597 s on 16 vCPUs (AMD EPYC).", "a search for a step's saddles with the learned potential PET-MAD (100 atoms): 1,924 s on 16 vCPUs (AMD EPYC).", "rev-vdW-DF2 search for a saddle and its ends in our DFT code, with the learned potential PET-MAD choosing the steps, 2 runs (100 atoms): 298 to 934 s each on 16 vCPUs (AMD EPYC).", "rev-vdW-DF2 relaxation of a slab in our DFT code (96 atoms): 43 s on 16 vCPUs (AMD EPYC).", "rev-vdW-DF2 single point on a slab in our DFT code, with a search for lower electronic states, 3 runs (96 to 100 atoms): 25 to 295 s each on 16 vCPUs (AMD EPYC).", "r²SCAN+rVV10 single point on a slab in our DFT code, with a search for lower electronic states, 2 runs (96 to 100 atoms): 137 to 229 s each on 16 vCPUs (AMD EPYC, Intel Xeon).", "optB88-vdW single point on a slab in our DFT code, with a search for lower electronic states, 2 runs (96 to 100 atoms): 42 to 49 s each on 16 vCPUs (AMD EPYC).", "RPBE single point on a slab in our DFT code, with a search for lower electronic states, 2 runs (96 to 100 atoms): 25 to 60 s each on 16 vCPUs (AMD EPYC, Intel Xeon).", "searches for saddles and their ends with a learned potential, and not DFT (100 atoms): 31 s on one shared H100.", "rev-vdW-DF2 force constants of an adsorbate by finite differences in our DFT code (100 atoms): 920 s on 16 vCPUs (AMD EPYC)."]}